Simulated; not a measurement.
{"material": "rutile TiO₂ with 1 Ga for Ti and 1 interstitial H in 16 formula units, in the lowest arrangement found, stress-free", "wanted": "its energy against competing phases", "series": ["rutile TiO₂ with 1 M for Ti and 1 interstitial H in 16 formula units, in the lowest arrangement found, stress-free: M changes", "rutile TiO₂ with n times 1 Ga for Ti and 1 interstitial H, in the lowest arrangement found, stress-free: the share changes", "rutile TiO₂ with 1 Ga for Ti in 16 formula units, made neutral, in the lowest arrangement found, stress-free: what makes it neutral changes"], "method": "Plane-wave PAW DFT in VASP 6.6.1 (a patched build, r10), at 0 K and without spin, in a neutral periodic cell, Ti₁₅GaHO₃₂. It has a cutoff of 600 eV, mostly the GW potentials, a correction for Pulay stress, and 8 k-points, moved a quarter of a step off Γ. The learned potential PET-MAD relaxed all 10 distinct arrangements of the added and missing atoms. It then searched for distortions from 214 shaken starts, and PBEsol relaxed its lowest 6 minima and went on from the lowest. The arrangements had two searches, of which the second and longer favoured symmetric ones, and replaced the first only if PBEsol put it 3 meV per formula unit lower. Each functional relaxed the atoms and the lattice itself, and went on downhill wherever a vibration at Γ was unstable, alone or with a strain, whose stiffness was taken from the learned potential. So only distortions with this cell's period were tried. Each other phase has its own search and relaxations, in a cell and on a k-mesh of its own. HSE06's energies are for the r²SCAN+rVV10 structures, as PBEsol's on a fine k-mesh plus the hybrid's change from it on a coarse one.", "definitions": "A formula unit is that of the undoped host, TiO₂, with its share of any added or missing atoms. Energies have no zero-point or thermal part, and no surfaces. A cell's framework is the bonds of the cations on Ti's sites, up to 1.3 times each one's mean length. The cell counts as its phase while it keeps most of the ideal framework's bonds, gains few others, and keeps roughly its shape, so it may be tilted, distorted, or rebuilt around a dopant. Coordinations are Hoppe's effective ones.", "known_errors": ["Against measurements, where the first method is judged by marks that were set beforehand.", "The enthalpy from undoped rutile to anatase, brookite and α-PbO₂-type TiO₂, in r²SCAN+rVV10, PBEsol, the LDA and HSE06: 3 changes are off by 169%, 287%, 240% and 305% of their mean size (mark 50%); the sign is right in 0, 0, 0 and 0 of 3 (mark 100%). That misses.", "Every method here puts undoped anatase, brookite and α-PbO₂-type TiO₂ below rutile, though all three are measured to lie above it.", "In four cases, finer k-meshes moved these energies by up to 1.5 meV per formula unit (6% of that difference), and HSE06's by up to 4 meV (1% of that one).", "A doped cell is one arrangement, and not an average over them. So the arrangement, and the cell's shape, can decide the sign of a change, and of a trend with the share.", "The learned potential slightly favours polar forms. Of the first 135 cells that were searched again from another seed, two ended lower, by 1 and 4 meV per formula unit. "], "the anatase phase's energy over the rutile one's, in meV per formula unit": {"r²SCAN+rVV10": 18.0, "PBEsol": -39.0, "LDA": -11.2, "HSE06": -67.7, "methods_agree_on_the_sign": "no"}, "changes": {"from": "rutile TiO₂, stress-free", "the anatase phase's energy over the rutile one's, in meV per formula unit": {"r²SCAN+rVV10": 22.3, "PBEsol": 23.8, "LDA": 23.4, "HSE06": 23.6, "methods_agree_on_the_sign": "yes"}}, "each_phase_in_r²SCAN+rVV10": {"rutile": {"space_group": "P1", "a_b_c_A": [4.627, 4.558, 2.954], "volume_per_formula_unit_A3": 31.15, "mean_bond_A_and_coordination": {"Ti": [1.95, 5.9], "Ga": [1.975, 6.0], "H": [0.979, 1.0]}, "framework's_bonds": {"ideal": 96, "lost": 0, "new": 0}, "largest_shift_from_an_ideal_site_A": 0.21, "HSE06_gap_eV": 3.5}, "anatase": {"space_group": "P1", "a_b_c_A": [3.774, 3.78, 9.546], "volume_per_formula_unit_A3": 34.04, "mean_bond_A_and_coordination": {"Ti": [1.945, 5.9], "Ga": [1.959, 5.9], "H": [0.977, 1.0]}, "framework's_bonds": {"ideal": 96, "lost": 0, "new": 0}, "largest_shift_from_an_ideal_site_A": 0.38, "HSE06_gap_eV": 3.7}}, "run_times": ["a search with the learned potential PET-MAD, 2 runs (49 atoms): 192 to 369 s each on 16 vCPUs (AMD EPYC, Intel Xeon).", "a search with the learned potential PET-MAD, 2 runs (49 atoms): 354 to 439 s each on 32 vCPUs (AMD EPYC).", "PBEsol relaxation in VASP, 12 runs (49 atoms): 291 to 1,363 s each on 32 vCPUs (AMD EPYC, Intel Xeon).", "PBEsol forces on displaced atoms in VASP, 36 runs (49 atoms): 1,151 to 3,064 s each on 32 vCPUs (AMD EPYC, Intel Xeon).", "r²SCAN+rVV10 relaxation in VASP, 4 runs (49 atoms): 580 to 2,311 s each on 32 vCPUs (AMD EPYC).", "PBEsol permittivity and Born charges by perturbation theory in VASP, 3 runs (49 atoms): 2,365 to 4,006 s each on 32 vCPUs (AMD EPYC, Intel Xeon).", "r²SCAN+rVV10 forces on displaced atoms in VASP, 21 runs (49 atoms): 887 to 2,232 s each on 32 vCPUs (AMD EPYC, Intel Xeon).", "r²SCAN+rVV10 forces on a crystal that slides across the grid in VASP, 4 runs (49 atoms): 795 to 4,044 s each on 16 vCPUs (AMD EPYC, Intel Xeon).", "r²SCAN+rVV10 relaxation under constant forces in VASP, 5 runs (49 atoms): 1,160 to 3,300 s each on 32 vCPUs (AMD EPYC, Intel Xeon).", "r²SCAN+rVV10 levels on a fine mesh in VASP (49 atoms): 1,471 s on 32 vCPUs (Intel Xeon).", "PBEsol relaxation under constant forces in VASP, 4 runs (49 atoms): 568 to 1,301 s each on 32 vCPUs (AMD EPYC).", "PBEsol levels on a fine mesh in VASP, 3 runs (49 atoms): 470 to 1,202 s each on 32 vCPUs (AMD EPYC, Intel Xeon).", "LDA relaxation in VASP, 2 runs (49 atoms): 353 to 1,123 s each on 32 vCPUs (AMD EPYC).", "LDA forces on displaced atoms in VASP, 11 runs (49 atoms): 341 to 2,232 s each on 32 vCPUs (AMD EPYC, Intel Xeon).", "LDA permittivity and Born charges by perturbation theory in VASP (49 atoms): 3,035 s on 32 vCPUs (AMD EPYC).", "LDA relaxation under constant forces in VASP, 2 runs (49 atoms): 567 to 957 s each on 32 vCPUs (AMD EPYC, Intel Xeon).", "LDA levels on a fine mesh in VASP (49 atoms): 852 s on 32 vCPUs (AMD EPYC).", "HSE06 single point in VASP, 2 runs (49 atoms): 1,285 to 1,763 s each on 32 vCPUs (AMD EPYC, Intel Xeon).", "dielectric-dependent hybrid single point in VASP (49 atoms): 1,916 s on 32 vCPUs (AMD EPYC)."]}